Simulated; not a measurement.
{"formula": "KZn(CO3)F", "space_group": "P-6c2", "property": "Bader charges", "method": {"name": "r²SCAN, with Bader's analysis of the density", "program": "our DFT code", "known_error": "In our tests on over 100 crystals, our DFT code's and VASP's mean charges of an element differed by 0.01 e in the median, and by about 0.3 e at most, in perchlorates, where our DFT code's match a calculation with all the electrons."}, "notes": ["A Bader charge is not an oxidation state: in a salt it's usually smaller, and in an alloy it also counts how the atoms share the space.", "Our own script averages the atoms' charges, and gives any maximum of the density on a bond between two like atoms of a non-metal or metalloid to those atoms.", "The remaining notes are on the crystal's structure and ground state.", "The gap in r²SCAN is typically 20 to 30% too narrow, by our tests."], "structure": {"cell": {"a": 5.003, "c": 8.368}, "sites": [["K", "2a", 0, 0, 0], ["Zn", "2d", "1/3", "2/3", 0.25], ["C", "2f", "2/3", "1/3", 0.25], ["O", "6k", 0.3971, 0.0918, 0.25], ["F", "2c", "1/3", "2/3", 0]], "relaxed_in": "r²SCAN", "starting_structure": "a measured one from the Crystallography Open Database"}, "values": {"mean_charges_e": {"K": 0.89, "Zn": 1.43, "C": 2.37, "O": -1.29, "F": -0.82}, "mean_basin_volumes_Å3": {"K": 18.2, "Zn": 9.7, "C": 3.5, "O": 14.4, "F": 15.4}}, "ground_state": {"method": "r²SCAN", "program": "our DFT code", "energy_above_hull_meV_per_atom": 0, "magnetic_order": "none"}, "run_times": {"this_property": ["Our DFT code, r²SCAN single point with Bader charges (14 atoms, 320 k-points): 21 s on 4 vCPUs (AMD EPYC)."]}}